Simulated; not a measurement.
{"formula": "AcFe2PaO8", "space_group": "I-4m2", "property": "effective masses", "method": {"name": "r²SCAN+U without spin–orbit coupling or phonons, as the bare bands' conductivity masses, averaged over each edge's carriers at 300 K", "program": "The DFT code and BoltzTraP2 26.3.1", "known_error": "We have no test on magnets or on f bands, whose masses depend strongly on the functional and the U."}, "notes": ["A carrier's mass is the harmonic mean over directions.", "The distance to the next band is the least at one k-point, among the states within 0.1 eV of the edge.", "The masses are averaged over magnetic domains.", "The moments are held in their order, which a real crystal may have lost at 300 K. Another order, even of nearly the same energy, can halve or double a heavy mass.", "Values are capped at 50 mₑ. A heavier mass is only rough, and the interpolation's noise can make it far too light.", "These masses can depend strongly on the U, and with the same U two codes differed by a quarter in one of our tests. Real carriers in such a crystal may hop as small polarons, which are left out.", "In reality an actinide's 5f bands are much changed by spin–orbit coupling and by correlation, which are left out, so the figures for any edge that is made of them are only a rough guide.", "The remaining notes are on the crystal's structure and ground state.", "Few compounds of Pa have been made, so a missing competing phase is likelier than usual.", "In our tests on oxides, the gap in r²SCAN with a U missed measured ones by 0.5 eV on average, and was about as often too wide as too narrow.", "With spin–orbit coupling a gap in r²SCAN+U is usually too narrow, so it needn't be nearer the real one than the gap without.", "r²SCAN+U can choose the wrong magnetic order, or give one to a crystal that really has none."], "caution": "Some of these results are doubtful; see the notes after them.", "structure": {"cell": {"a": 7.25, "c": 6.691}, "sites": [["Fe", "2a", 0, 0, 0], ["Fe", "2c", 0, 0.5, 0.25], ["Ac", "2b", 0, 0, 0.5], ["Pa", "2d", 0, 0.5, 0.75], ["O", "8i", 0.2039, 0, 0.1792], ["O", "8i", 0.3341, 0, 0.5695]], "relaxed_in": "r²SCAN+U (U = 2.5 eV on Fe)", "starting_structure": "a calculated one from the Alexandria database"}, "values": {"electron_mass_mₑ": 2.3, "electron_masses_by_direction_mₑ": {"in the ab plane": 1.5, "along c": "over 50"}, "electron_density_of_states_mass_mₑ": 9.0, "effective_density_of_conduction_states_at_300_K_per_cm3": 6.8e+20, "distance_to_the_next_conduction_band_of_its_spin_eV": 0.08, "hole_mass_mₑ": 1.5, "hole_masses_by_direction_mₑ": {"in the ab plane": 1.1, "along c": 5.0}, "hole_density_of_states_mass_mₑ": 2.2, "effective_density_of_valence_states_at_300_K_per_cm3": 8e+19, "distance_to_the_next_valence_band_of_its_spin_eV": 0.16}, "ground_state": {"method": "r²SCAN+U", "program": "dft", "energy_above_hull_meV_per_atom": 183, "magnetic_order": "antiferromagnetic"}, "notes_on_the_results": {"notes": ["Electrons: 1.51 mₑ in the ab plane and 200 along c, with a harmonic mean of 2.26. Their density-of-states mass, with all bands and valleys, is 9.04 mₑ. At the edge's own wavevector, the next band of its spin lies 0.17 eV higher. Among the states within 0.1 eV of the edge, that vertical distance falls to about 0.08 eV.", "The gap of these bands, 0.83 eV, is well under HSE06's, 1.91, but HSE06 can overstate the gaps of such compounds, so either may be the nearer.", "The magnetic cell is twice as large as the crystal's primitive cell. That folds the bands, so the next band can be the same one, brought from another wavevector."]}, "run_times": {"this_property": ["r²SCAN+U single point with band energies, 5 runs (24 atoms, 108 k-points, spin-polarised): from 64 s (bands at 43 k-points) to 6.6 min (bands at 287 k-points) on 16 vCPUs, summing to 21 min.", "BoltzTraP2, band interpolation and Boltzmann transport (24 atoms, 10 bands, 550 irreducible k-points): 9 s on 4 vCPUs (AMD EPYC).", "Together these used 5.7 vCPU-hours."]}}